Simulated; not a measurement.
{"series": "Core levels after adsorption of oxidants on Ir(111), with a quarter layer of O in fcc hollows (2×2)", "what_changes": "the oxidant", "about": "These values are gathered from the members' own records, and the series may have further members that aren't given here. A pair of members is compared in the methods that have both. The methods disagree on it if two put it in opposite orders, each by more than any stated margin, and it's otherwise too close to tell if one is within that margin. Signs are counted likewise. A percentage is null where the mean size is within the margin. Agreement between methods doesn't show that they're right.", "quantities": [{"quantity": "O 1s binding energy from the Fermi level, in eV", "methods_and_checks": ["Plane-wave PAW DFT in VASP 6.6.1, as the difference of total energies with and without a core hole, corrected on a surface for the hole's periodic images. Each functional takes the same structure, which r²SCAN+rVV10 in our DFT code relaxed, mostly from a learned potential's proposal. Each element's binding energies are tied to one measured line, so the functionals' agreement on their size shows little, and it's their changes between members that test them. The runs have a frozen core, and on our test molecules r²SCAN's 2p shifts of Al, Si, P and S were on average 6 to 7% larger than all-electron PySCF's, by up to 0.6 eV, and some metals' were off by as large a share or more. A small shift whose initial- and final-state parts nearly cancel can be off by a larger one. A member with unlike atoms of an element gives the sort that its note names. Unless the quantity names an element, that atom can be of another element from one member to the next, as the one that binds comes first. Outside metals each face has its own zero, its vacuum level, so a change of binding energy between faces includes that of their potentials, and spectra wouldn't show it as it stands. Members can differ in their site and coverage, and their own records have the known errors."], "members": [{"member": "H2O", "note": "1s of O in H2O, bonded to 2 H, and to Ir of the surface", "r²SCAN": 533.49, "RPBE": 533.48, "PBEsol": 533.42}, {"member": "H2O2", "note": "1s of O in H2O2, bonded to H and O, and to Ir of the surface", "r²SCAN": 533.22, "RPBE": 533.14, "PBEsol": 533.21}, {"member": "O2", "note": "1s of O in O2, bonded to O, and to 2 Ir of the surface", "r²SCAN": 531.25, "RPBE": 531.37, "PBEsol": 531.58}, {"member": "O3", "note": "1s of O in O3, bonded to O, and to 2 Ir of the surface", "r²SCAN": 531.63, "RPBE": 531.73, "PBEsol": 531.94}, {"member": "N2O", "note": "1s of O in N2O, bonded to N", "r²SCAN": 533.41, "RPBE": 533.34, "PBEsol": 533.38}], "agreement": {"margin": 0.1, "all methods": {"on_each_member's_sign": {"agree": 5, "disagree": 0}, "on_each_pair's_order": {"agree": 9, "disagree": 0, "too_close_to_tell": 1}}, "RPBE against r²SCAN": {"on_each_member's_sign": {"agree": 5, "disagree": 0}, "on_each_pair's_order": {"agree": 9, "disagree": 0, "too_close_to_tell": 1}, "mean_difference": 0.012, "mean_absolute_difference_as_percent_of_the_mean_size": 0.0, "mean_absolute_difference_in_changes_between_members_as_percent_of_their_mean_size": 9.1}, "PBEsol against r²SCAN": {"on_each_member's_sign": {"agree": 5, "disagree": 0}, "on_each_pair's_order": {"agree": 9, "disagree": 0, "too_close_to_tell": 1}, "mean_difference": 0.106, "mean_absolute_difference_as_percent_of_the_mean_size": 0.0, "mean_absolute_difference_in_changes_between_members_as_percent_of_their_mean_size": 18.2}}}, {"quantity": "shift of the named atom's line from the free molecule's, in eV", "methods_and_checks": ["Plane-wave PAW DFT in VASP 6.6.1, as the difference of total energies with and without a core hole, corrected on a surface for the hole's periodic images. Each functional takes the same structure, which r²SCAN+rVV10 in our DFT code relaxed, mostly from a learned potential's proposal. Each element's binding energies are tied to one measured line, so the functionals' agreement on their size shows little, and it's their changes between members that test them. The runs have a frozen core, and on our test molecules r²SCAN's 2p shifts of Al, Si, P and S were on average 6 to 7% larger than all-electron PySCF's, by up to 0.6 eV, and some metals' were off by as large a share or more. A small shift whose initial- and final-state parts nearly cancel can be off by a larger one. A member with unlike atoms of an element gives the sort that its note names. Unless the quantity names an element, that atom can be of another element from one member to the next, as the one that binds comes first. Outside metals each face has its own zero, its vacuum level, so a change of binding energy between faces includes that of their potentials, and spectra wouldn't show it as it stands. Members can differ in their site and coverage, and their own records have the known errors."], "members": [{"member": "H2O", "note": "1s of O in H2O, bonded to 2 H, and to Ir of the surface; counted from free H2O's O bonded to 2 H", "r²SCAN": -0.69, "RPBE": -0.95, "PBEsol": -0.75}, {"member": "H2O2", "note": "1s of O in H2O2, bonded to H and O, and to Ir of the surface; counted from free H2O2's O bonded to H and O", "r²SCAN": -1.95, "RPBE": -2.24, "PBEsol": -2.03}, {"member": "O3", "note": "1s of O in O3, bonded to O, and to 2 Ir of the surface; counted from free O3's O bonded to O", "r²SCAN": -4.41, "RPBE": -4.38, "PBEsol": -4.1}, {"member": "N2O", "note": "1s of N in N2O, bonded to N, and to Ir of the surface; counted from free N2O's N bonded to N", "r²SCAN": -2.11, "RPBE": -2.3, "PBEsol": -2.09}], "agreement": {"margin": 0.1, "all methods": {"on_each_member's_sign": {"agree": 4, "disagree": 0}, "on_each_pair's_order": {"agree": 5, "disagree": 0, "too_close_to_tell": 1}}, "RPBE against r²SCAN": {"on_each_member's_sign": {"agree": 4, "disagree": 0}, "on_each_pair's_order": {"agree": 5, "disagree": 0, "too_close_to_tell": 1}, "mean_difference": -0.177, "mean_absolute_difference_as_percent_of_the_mean_size": 8.4, "mean_absolute_difference_in_changes_between_members_as_percent_of_their_mean_size": 9.1}, "PBEsol against r²SCAN": {"on_each_member's_sign": {"agree": 4, "disagree": 0}, "on_each_pair's_order": {"agree": 5, "disagree": 0, "too_close_to_tell": 1}, "mean_difference": 0.0475, "mean_absolute_difference_as_percent_of_the_mean_size": 5.1, "mean_absolute_difference_in_changes_between_members_as_percent_of_their_mean_size": 11.0}}}, {"quantity": "shift from the substrate's own line, of a surface atom that the species has changed, in eV", "methods_and_checks": ["Plane-wave PAW DFT in VASP 6.6.1, as the difference of total energies with and without a core hole, corrected on a surface for the hole's periodic images. Each functional takes the same structure, which r²SCAN+rVV10 in our DFT code relaxed, mostly from a learned potential's proposal. Each element's binding energies are tied to one measured line, so the functionals' agreement on their size shows little, and it's their changes between members that test them. The runs have a frozen core, and on our test molecules r²SCAN's 2p shifts of Al, Si, P and S were on average 6 to 7% larger than all-electron PySCF's, by up to 0.6 eV, and some metals' were off by as large a share or more. A small shift whose initial- and final-state parts nearly cancel can be off by a larger one. A member with unlike atoms of an element gives the sort that its note names. Unless the quantity names an element, that atom can be of another element from one member to the next, as the one that binds comes first. Outside metals each face has its own zero, its vacuum level, so a change of binding energy between faces includes that of their potentials, and spectra wouldn't show it as it stands. Members can differ in their site and coverage, and their own records have the known errors."], "members": [{"member": "H2O", "note": "4f7/2 of surface Ir bonded to 9 Ir, and to O of the species", "r²SCAN": -0.36, "RPBE": -0.37, "PBEsol": -0.34}, {"member": "H2O2", "note": "4f7/2 of surface Ir bonded to 9 Ir, and to O of the species", "r²SCAN": -0.34, "RPBE": -0.35, "PBEsol": -0.33}, {"member": "O2", "note": "4f7/2 of surface Ir bonded to 9 Ir, and to O of the species", "r²SCAN": -0.22, "RPBE": -0.21, "PBEsol": -0.19}, {"member": "O3", "note": "4f7/2 of surface Ir bonded to 9 Ir, and to O of the species", "r²SCAN": -0.03, "RPBE": -0.03, "PBEsol": -0.01}, {"member": "N2O", "note": "4f7/2 of surface Ir bonded to 9 Ir, and to N of the species", "r²SCAN": -0.17, "RPBE": -0.16, "PBEsol": -0.15}], "agreement": {"margin": 0.1, "all methods": {"on_each_member's_sign": {"agree": 4, "disagree": 0, "too_close_to_tell": 1}, "on_each_pair's_order": {"agree": 8, "disagree": 0, "too_close_to_tell": 2}}, "RPBE against r²SCAN": {"on_each_member's_sign": {"agree": 4, "disagree": 0, "too_close_to_tell": 1}, "on_each_pair's_order": {"agree": 8, "disagree": 0, "too_close_to_tell": 2}, "mean_difference": 0.0, "mean_absolute_difference_as_percent_of_the_mean_size": 3.6, "mean_absolute_difference_in_changes_between_members_as_percent_of_their_mean_size": 7.2}, "PBEsol against r²SCAN": {"on_each_member's_sign": {"agree": 4, "disagree": 0, "too_close_to_tell": 1}, "on_each_pair's_order": {"agree": 8, "disagree": 0, "too_close_to_tell": 2}, "mean_difference": 0.02, "mean_absolute_difference_as_percent_of_the_mean_size": 8.9, "mean_absolute_difference_in_changes_between_members_as_percent_of_their_mean_size": 4.8}}}]}